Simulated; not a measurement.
{"formula": "K2SrNpO4", "space_group": "P2/m", "property": "a calculation that gave no result", "of": {"calculation": "relaxation and ground state"}, "method": {"name": "r²SCAN", "program": "dft"}, "structure": {"left_out_as_possibly_compressed": true, "relaxed_in": null, "starting_structure": "a calculated one from the Alexandria database"}, "notes_on_the_results": {"notes": ["The electrons settled in another state when the bands were calculated."]}, "run_times": {"relaxation_and_ground_state": ["The learned potential PET-OMat, first guess at the structure, which DFT may not use (8 atoms): 7 s on 4 vCPUs (Intel Xeon).", "r²SCAN single point, 17 runs: from 12 s (8 atoms, 72 k-points, light settings) to 2.1 min (8 atoms, 240 k-points, spin-polarised) on 4 vCPUs (Intel Xeon), summing to 12 min.", "r²SCAN single point, 7 runs (spin-polarised): from 22 s (32 atoms, 18 k-points, light settings) to 76 s (16 atoms, 120 k-points) on 16 vCPUs (Intel Xeon), summing to 4.2 min.", "r²SCAN relaxation, 5 runs (spin-polarised): from 42 s (8 atoms, 72 k-points, 6 steps) to 5.0 min (16 atoms, 120 k-points, 5 steps) on 16 vCPUs (Intel Xeon), summing to 9.6 min.", "r²SCAN single point with band energies, 5 runs (8 atoms, 72 k-points, bands at 139 k-points, spin-polarised): 15 to 22 s each on 16 vCPUs (Intel Xeon), summing to 88 s.", "Together these used 4.9 vCPU-hours."]}}